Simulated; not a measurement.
{"reaction": "SnCl3(NC4H8) → SnCl3 + NC4H8", "what": "Loss of NC4H8 from trichloro(pyrrolidino)tin as a radical, in the gas", "ligands": {"NC4H8": "pyrrolidino"}, "about": "Each species is calculated as one uncharged molecule in vacuum, in its lowest form found, whatever its form in a real solid, liquid or vapour. Molecules are chosen to fill series, and some have never been made.", "series": ["Loss of NC4H8 from MCl3(NC4H8) as a radical, in the gas", "Loss of X from SnCl3X as a radical, in the gas"], "method": {"program": "The DFT code, in Gaussian basis sets, with all electrons and scalar relativity (X2C).", "structures": "Shapes, conformers and spins were searched with the learned potential OrbMol-v2. The lowest few of each spin were then relaxed in PBE0-D3(BJ), which also gave the harmonic vibrations. That used x2c-TZVPPall on C and H, and the energies' basis on other atoms.", "energies": "Single points on those structures, each with a search for lower electronic states, in x2c-TZVPPall (quadruple zeta from K on) with added diffuse functions, and with no counterpoise correction. Open shells are unrestricted, and so is a singlet where that lowers it. Each species has the spin that is lowest in ωB97M-V, which is the main method. ωB97M(2) is a double hybrid.", "CCSD(T)": "On restricted Hartree–Fock orbitals, in x2c-TZVPPall, plus MP2's change on going to x2c-QZVPPall with added diffuse functions. Hf to Hg instead have cc-pwCVTZ-PP and cc-pwCVQZ-PP, with core potentials. The valence is correlated, with any shells just under it, and the rest is frozen. It isn't extrapolated to a complete basis.", "thermal_terms": "An ideal gas at 1 bar, of rigid rotors with PBE0-D3(BJ)'s unscaled harmonic vibrations. The entropy of modes under about 100 cm⁻¹ is damped by Grimme's formula. Only one conformer counts, so entropies and free energies of floppy molecules are rough. All the methods share these terms, and the spin–orbit shift.", "charges_and_bond_orders": "Intrinsic charges and spin populations come from the DFT code's own form of intrinsic atomic orbitals, and bond orders are Wiberg–Mayer indices in similar orbitals.", "spin_orbit_coupling": "Its shift is that of self-consistent two-component PBE0, in a triple-zeta basis with spin–orbit core potentials on heavy atoms. A light degenerate radical has its first-order lowering instead, and a free F, Cl or Br atom has its hydride's shift plus that lowering (an atom's from the DFT code's built-in PBE atom)."}, "check_against_measurements": "This reaction counts as unchecked, as the check had too few cases like it. On 36 measured main-group bond enthalpies (nearly all to H, halogens or alkyls, and none of them to Ga or In), ωB97M-V is off by a mean of 10 kJ/mol (3.1%), and passes the marks that were set beforehand.", "check_of_the_search": "Of 139 random reactions that were searched again, with 2.5 times the effort and other random starts, 0 of 263 species and 2 of 32 saddles came out over 4 kJ/mol lower. The largest fall in a barrier was 41 kJ/mol (13%). The reaction enthalpies moved by a mean of 0.1 kJ/mol (0.04%). That leaves out 1 whose repeat hadn't ended.", "products_less_reactants": {"enthalpy_at_298_K_kJ_per_mol": {"ωB97M-V": 238.7, "PBE0-D3(BJ)": 223.2, "r²SCAN-D4": 208.1, "ωB97M(2)": 253.7, "CCSD(T)": 252.9}, "agreement": "The 5 values agree on its sign. They span 46 kJ/mol, or 19% of ωB97M-V's.", "its_parts_kJ_per_mol": {"ωB97M-V electronic energy": 250.7, "spin–orbit shift": -0.1, "PBE0-D3(BJ) zero-point energy": -11.4, "heating to 298 K": -0.5}, "PBE0-D3(BJ)_entropy_at_298_K_J_per_mol_K": 183, "ωB97M-V_Gibbs_energy_at_1_bar_kJ_per_mol": {"298 K": 184, "500 K": 144, "700 K": 104}, "D3(BJ)_dispersion's_part_of_PBE0's_value_kJ_per_mol": 16.4}, "the_broken_bond_in_PBE0-D3(BJ)": {"ligand": "NC4H8", "distances_Å": {"Sn–N": 1.992}, "bond_order": 0.83, "relaxed_force_constant_N_per_m": 277, "ligand's_intrinsic_charge_e": -0.28, "ligand's_Bader_charge_e": -0.42, "electronic_energy_to_part_the_unrelaxed_fragments_kJ_per_mol": 256, "their_relaxation_afterwards_kJ_per_mol": {"the rest": -2, "the ligand": -21}}, "ceilings_on_the_rate": {"method": "A rough ceiling, as no path was searched: the equilibrium constant, times the rate at which the two products would rejoin if every collision of hard spheres 5 Å across did so, and at most kT/h. A barrier to rejoining, a change of spin or the need to line up makes the real rate lower, perhaps by powers of ten. It's the forward rate alone, in the high-pressure limit, so a small molecule at a reactor's pressure can be far slower, and a surface far faster. The rates aren't checked against measurements, and an error of 10 kJ/mol changes one 8-fold at 300 °C. The methods share their entropies, whose error can be tenfold too, and isn't in the spread.", "200 °C": {"log10_of_the_rate_per_s": {"ωB97M-V": -6.8, "PBE0-D3(BJ)": -5.1, "r²SCAN-D4": -3.4, "ωB97M(2)": -8.5, "CCSD(T)": -8.4}, "spread_across_methods_in_powers_of_ten": 5.0, "in_ωB97M-V": {"set_by": "the products' parting", "ΔH_kJ_per_mol": 237, "log10_of_the_prefactor_of_exp(−ΔH/RT)_per_s": 19.4}}, "300 °C": {"log10_of_the_rate_per_s": {"ωB97M-V": -2.1, "PBE0-D3(BJ)": -0.7, "r²SCAN-D4": 0.7, "ωB97M(2)": -3.5, "CCSD(T)": -3.4}, "spread_across_methods_in_powers_of_ten": 4.2, "in_ωB97M-V": {"set_by": "the products' parting", "ΔH_kJ_per_mol": 236, "log10_of_the_prefactor_of_exp(−ΔH/RT)_per_s": 19.4}}, "400 °C": {"log10_of_the_rate_per_s": {"ωB97M-V": 1.1, "PBE0-D3(BJ)": 2.3, "r²SCAN-D4": 3.5, "ωB97M(2)": 0.0, "CCSD(T)": 0.0}, "spread_across_methods_in_powers_of_ten": 3.5, "in_ωB97M-V": {"set_by": "the products' parting", "ΔH_kJ_per_mol": 235, "log10_of_the_prefactor_of_exp(−ΔH/RT)_per_s": 19.3}}}, "species": [{"species": "SnCl3(NC4H8)", "name": "trichloro(pyrrolidino)tin", "formula": "C4H8Cl3NSn", "spin": "singlet", "starts_relaxed": {"by the learned potential": 16, "by DFT, until clearly higher": 3}, "in_PBE0-D3(BJ)": {"bonds_to_the_centre": [{"ligand": "Cl", "count": 1, "distances_Å": {"Sn–Cl": 2.319}, "bond_order": 0.8, "relaxed_force_constant_N_per_m": 220, "ligand's_intrinsic_charge_e": -0.37}, {"ligand": "Cl", "count": 2, "distances_Å": {"Sn–Cl": 2.301}, "bond_order": 0.84, "relaxed_force_constant_N_per_m": 239, "ligand's_intrinsic_charge_e": -0.35}, {"ligand": "NC4H8", "count": 1, "distances_Å": {"Sn–N": 1.992}, "bond_order": 0.83, "relaxed_force_constant_N_per_m": 277, "ligand's_intrinsic_charge_e": -0.28}], "angles_degrees": {"Cl–Sn–Cl": [107, 108, 110], "Cl–Sn–N": [109, 114]}, "centre's_charge_e": {"intrinsic": 1.35, "Bader": 2.08}, "dipole_moment_D": 3.35, "highest_filled_level_eV": -7.17, "orbital_gap_eV": 4.89, "zero_point_energy_kJ_per_mol": 322.4, "entropy_at_298_K_J_per_mol_K": 465, "strongest_harmonic_infrared_bands_[cm⁻¹,km/mol]": [[370, 55], [384, 57], [394, 66], [1008, 78], [2977, 94]], "atoms_Å": "Sn 0.000 0.000 0.000; Cl 0.299 -1.756 -1.485; Cl -2.120 0.831 -0.332; Cl 1.553 1.618 -0.516; C 1.251 -1.235 3.875; C -0.251 -1.577 3.943; C -0.745 -1.458 2.498; N 0.208 -0.520 1.912; C 1.519 -0.941 2.396; H 1.470 -0.355 4.479; H 1.881 -2.048 4.235; H -0.777 -0.864 4.578; H -0.435 -2.574 4.341; H -1.763 -1.074 2.421; H -0.712 -2.444 2.011; H 1.876 -1.851 1.893; H 2.259 -0.154 2.240"}}, {"species": "SnCl3", "name": "tin trichloride", "formula": "Cl3Sn", "spin": "doublet", "⟨S²⟩_in_ωB97M-V": 0.755, "starts_relaxed": {"by the learned potential": 16, "by DFT, until clearly higher": 3}, "in_PBE0-D3(BJ)": {"bonds_to_the_centre": [{"ligand": "Cl", "count": 3, "distances_Å": {"Sn–Cl": 2.331}, "bond_order": 0.89, "relaxed_force_constant_N_per_m": 207, "ligand's_intrinsic_charge_e": -0.33}], "angles_degrees": {"Cl–Sn–Cl": [108]}, "centre's_charge_e": {"intrinsic": 1.0, "Bader": 1.58}, "centre's_intrinsic_spin_population": 0.59, "dipole_moment_D": 1.97, "highest_filled_level_eV": -7.72, "orbital_gap_eV": 2.65, "zero_point_energy_kJ_per_mol": 8.3, "entropy_at_298_K_J_per_mol_K": 348, "strongest_harmonic_infrared_bands_[cm⁻¹,km/mol]": [[118, 6], [345, 10], [366, 146]], "atoms_Å": "Sn 0.000 0.000 0.000; Cl -1.473 1.237 1.317; Cl 0.089 1.012 -2.099; Cl 2.119 0.175 0.958"}}, {"species": "NC4H8", "name": "the neutral radical of the pyrrolidino ligand", "formula": "C4H8N", "smiles": "C1CC[N]C1", "spin": "doublet", "⟨S²⟩_in_ωB97M-V": 0.754}], "run_times": ["search over shapes, conformers and spins, with the learned potential OrbMol-v2, 3 runs (4 to 17 atoms): 18 to 89 s each on 4 vCPUs (AMD EPYC).", "PBE0-D3(BJ) relaxations and vibrations, in the DFT code (17 atoms): 521 s on 8 vCPUs (AMD EPYC).", "single points in four functionals, with PBE0's charges and bond orders, in the DFT code (17 atoms): 160 s on 8 vCPUs (AMD EPYC).", "PBE0-D3(BJ) relaxations and vibrations, in the DFT code, 2 runs (4 to 13 atoms): 39 to 277 s each on 4 vCPUs (AMD EPYC).", "single points in four functionals, with PBE0's charges and bond orders, in the DFT code, 2 runs (4 to 13 atoms): 46 to 62 s each on 4 vCPUs (AMD EPYC).", "PBE0 single points without and with spin–orbit coupling, in the DFT code (17 atoms): 27 s on 8 vCPUs (AMD EPYC).", "CCSD(T) in a triple-zeta basis, and MP2 in a quadruple-zeta one, in the DFT code (17 atoms): 375 s on 32 vCPUs (AMD EPYC).", "PBE0 single points without and with spin–orbit coupling, in the DFT code, 2 runs (4 to 13 atoms): 30 to 43 s each on 4 vCPUs (AMD EPYC).", "CCSD(T) in a triple-zeta basis, and MP2 in a quadruple-zeta one, in the DFT code (4 atoms): 57 s on 8 vCPUs (AMD EPYC).", "CCSD(T) in a triple-zeta basis, and MP2 in a quadruple-zeta one, in the DFT code (13 atoms): 80 s on 16 vCPUs (AMD EPYC).", "PBE0-D3(BJ) single points of the two unrelaxed fragments, in the DFT code (4 atoms): 9 s on 8 vCPUs (AMD EPYC)."]}